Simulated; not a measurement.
{"formula": "Bi3W2SbO12", "space_group": "P1", "property": "Mössbauer parameters", "of": {"nucleus": "121Sb"}, "method": {"name": "r²SCAN", "program": "dft", "known_error": "In our tests its isomer shifts missed 16 measured ones by 0.5 mm/s on average, and its quadrupole couplings missed 83 measured ones of various elements, three of them Sb's, by 10% in the median."}, "notes": ["The parameters are for atoms at rest. Velocities are for the γ ray of 37.13 keV. The coupling is eQVzz, for the ground level's tabulated quadrupole moment Q of −543 mb (Stone, IAEA, INDC(NDS)-0833, 2021).", "The isomer shift is against InSb, from the density at the nucleus by a straight line that is fitted to the measured shifts of 16 sites. In our tests that line put InSb itself at +0.47 mm/s, and not at zero. How well it ranks similar crystals hasn't been tested.", "Spin–orbit coupling is left out, which can move the gradients at and beside Bi, W and Sb. In our tests it moved some heavy elements' by next to nothing, and Bi's in Bi₂Se₃ by over half."], "structure": {"cell": {"a": 5.466, "b": 5.514, "c": 8.752, "alpha": 108.64, "beta": 89.99, "gamma": 90.58}, "sites": [["Bi", "1a", 0, 0, 0], ["Bi", "1a", 0.0536, 0.3608, 0.6887], ["Bi", "1a", 0.5027, 0.8547, 0.6869], ["W", "1a", 0.0215, 0.7261, 0.3414], ["W", "1a", 0.5266, 0.2282, 0.34], ["Sb", "1a", 0.5604, 0.4882, 0.9894], ["O", "1a", 0.1015, 0.9047, 0.556], ["O", "1a", 0.2456, 0.7313, 0.8326], ["O", "1a", 0.2402, 0.4771, 0.3058], ["O", "1a", 0.2977, 0.9818, 0.3031], ["O", "1a", 0.3091, 0.2354, 0.839], ["O", "1a", 0.4478, 0.402, 0.5556], ["O", "1a", 0.5907, 0.2005, 0.1239], ["O", "1a", 0.7489, 0.7153, 0.8455], ["O", "1a", 0.789, 0.0612, 0.3757], ["O", "1a", 0.753, 0.5637, 0.3808], ["O", "1a", 0.7968, 0.2287, 0.8515], ["O", "1a", 0.9534, 0.6885, 0.1253]], "relaxed_in": "r²SCAN", "starting_structure": "a calculated one from the Materials Project"}, "values": {"sites": {"Sb": {"isomer_shift_mm_per_s": -6.35, "quadrupole_coupling_mm_per_s": 15.31, "Vzz_1e21_V_per_m2": -34.9, "asymmetry": 0.27, "Vzz_axis": "at 20° to its shortest bond (to O)"}}}, "ground_state": {"method": "r²SCAN", "program": "dft", "energy_above_hull_meV_per_atom": 8, "magnetic_order": "none"}, "notes_on_the_results": {"notes": ["By Löwdin's projections, Sb's valence shell holds 1.77 s and 1.80 p electrons, of which the p orbital along the axis of Vzz holds 0.76 electrons, and the two across it 0.52 each on average. These counts move charge from anions to cations, so they compare only between sites with like neighbours, and to about 0.03 electron. In our tests such counts followed large changes of a gradient, but not always those of about 10%. In a few test crystals an s electron was worth about −19 mm/s of shift, and a p electron +1.", "The remaining notes are on the crystal's structure and ground state.", "Without spin–orbit coupling, a wide gap in r²SCAN of an oxide of Bi is typically within about 10% of the measured edge of absorption."]}, "run_times": {"this_property": ["r²SCAN single point with electric field gradients (18 atoms, 196 k-points): 21 s on 16 vCPUs (AMD EPYC).", "r²SCAN single point (18 atoms, 196 k-points): 32 s on 16 vCPUs (AMD EPYC).", "Together these used 14 vCPU-minutes."]}}